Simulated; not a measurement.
{"formula": "Ca2Rh3", "space_group": "Immm", "property": "a calculation that gave no result", "of": {"calculation": "magnetocrystalline anisotropy", "settings": {"functional": "r2SCAN", "self-consistent": false}}, "method": {"name": "magnetocrystalline anisotropy, for the crystal as relaxed in r²SCAN", "program": "dft"}, "notes": ["The remaining notes are on the crystal's structure and ground state.", "r²SCAN can give a metal moments that are too large, or that the real one lacks, and can choose the wrong order."], "caution": "The crystal's structure or ground state is in some doubt; see the notes after the results.", "structure": {"cell": {"a": 4.461, "b": 5.089, "c": 8.959}, "sites": [["Ca", "4i", 0, 0, 0.3029], ["Rh", "2b", 0, 0.5, 0.5], ["Rh", "4g", 0, 0.2596, 0]], "relaxed_in": "r²SCAN", "starting_structure": "a calculated one from the Alexandria database"}, "ground_state": {"method": "r²SCAN", "program": "dft", "energy_above_hull_meV_per_atom": 55, "magnetic_order": "antiferromagnetic"}, "notes_on_the_results": {"notes": ["The anisotropy is not settled, since the spins' response to spin–orbit coupling could not be solved.", "The remaining notes are on the crystal's structure and ground state.", "The ground state leaves out spin–orbit coupling, which is strong on Rh, and can change or remove the moments, and with them the order and any gap."]}, "run_times": {"this_calculation": ["r²SCAN single point with force-theorem magnetic anisotropy (10 atoms, 216 k-points, spin-polarised): 60 s on 16 vCPUs (Intel Xeon).", "pymatgen, Ewald sums of magnetic dipoles: 1 s on 4 vCPUs (Intel Xeon).", "r²SCAN single point with force-theorem magnetic anisotropy, stopped by an error (10 atoms, 216 k-points, 1,728-point k-mesh for the non-self-consistent bands, spin-polarised): 2.9 min on 16 vCPUs (Intel Xeon).", "Together these used 63 vCPU-minutes."]}}